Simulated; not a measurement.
{"formula": "MnCoSb2", "space_group": "Pmma", "property": "altermagnetism and spin splitting", "method": {"name": "r²SCAN", "program": "The DFT code and BoltzTraP2 26.3.1", "known_error": "Its classing of a given order agreed with a second analysis for all 137 antiferromagnets in our tests, and r²SCAN overstated the largest splitting by 40% in the one metal that we set against photoemission (Yang et al., arXiv:2405.12575)."}, "notes": ["In the calculated order, spins are opposed in all of the Co–Co pairs at 2.69 Å and in all of the Mn–Mn pairs at 2.69 Å. The real crystal's pattern can be another.", "The remaining notes are on the crystal's structure and ground state.", "r²SCAN puts the magnetic metals Cr, Fe and Co too low in energy beside many of their compounds, so one that has been made can seem unstable, most of all where that element is among its competing phases.", "r²SCAN can give a metal moments that are too large, or that the real one lacks, and can choose the wrong order."], "caution": "The crystal's structure or ground state is in some doubt; see the notes after the results.", "values": {"is_altermagnet": true, "largest_spin_moment_within_a_sphere_μB": 3.65, "wave_type": "d", "mean_splitting_in_the_top_1_eV_of_filled_states_eV": 0.065, "mean_splitting_in_the_bottom_1_eV_of_empty_states_eV": 0.11, "largest_splitting_in_those_filled_states_eV": 0.564, "largest_spin_polarisation_of_a_current_percent": null, "is_clearly_below_other_sorts_of_order": null, "best_other_order_less_best_altermagnet_meV_per_magnetic_atom": 16}, "structure": {"cell": {"a": 5.386, "b": 3.936, "c": 7.163}, "sites": [["Mn", "2a", 0, 0, 0], ["Co", "2d", 0, 0.5, 0.5], ["Sb", "2e", 0.25, 0, 0.3457], ["Sb", "2f", 0.25, 0.5, 0.8076]], "relaxed_in": "r²SCAN", "starting_structure": "a guess, made by putting other elements into another crystal's structure, and relaxing or resizing it with learned potentials"}, "ground_state": {"method": "r²SCAN", "program": "dft", "energy_above_hull_meV_per_atom": 106, "magnetic_order": "antiferromagnetic"}, "notes_on_the_results": {"notes": ["It is an altermagnet, of d-wave type. No translation or inversion takes one spin's atoms to the other's, but a twofold rotation does. So the two spins' bands are split, with a sign that changes across two surfaces through Γ. Of the orders that were searched, the best that isn't an altermagnet lies 16 meV per Mn or Co atom higher. An order that alternates from cell to cell is no altermagnet. For each of the 7 distinct ways to double the cell, the one that is most like this order was also run, with no atom moved from this order's own relaxed structure. The lowest of those, which alternates across the (101) planes, lies 35 meV per Mn or Co atom higher. The energy that is given for the best other order counts the lowest of the doubled cells too.", "The splittings leave out spin–orbit coupling, and are between each band and the same band of the other spin at its k-point. A mean splitting is over a mesh of 1,009 k-points that is skewed to keep off the planes where symmetry allows no splitting. The largest splitting found in the top 1 eV of the filled states is 0.56 eV, between −0.36 and +0.21 eV from the Fermi level, at a point near k = (0.19, 0, 0.31). Bands are paired in order of energy, which understates a splitting where they cross. By BoltzTraP2, at 300 K and with one relaxation time for both spins, a current is polarised by 0% at most, which is less than the k-mesh resolves. Here k is in the reciprocal axes of the conventional cell.", "The remaining notes are on the crystal's structure and ground state.", "Against the structure on which the magnetic orders were first compared, the lowest one's relaxation strains the crystal by up to 2.2% and shifts atoms by up to 0.06 Å."]}, "run_times": {"this_property": ["r²SCAN single point with band energies (8 atoms, 600 k-points, bands at 504 k-points, spin-polarised): 22 s on 16 vCPUs (AMD EPYC).", "BoltzTraP2, band interpolation and Boltzmann transport for one spin (8 atoms, 7 bands, 384 irreducible k-points): 3 s on 16 vCPUs (AMD EPYC).", "r²SCAN single point, 8 runs (spin-polarised): from 15 s (8 atoms, 288 k-points) to 38 s (16 atoms, 144 k-points) on 16 vCPUs (Intel Xeon), summing to 3.8 min.", "Together these used 67 vCPU-minutes."]}}